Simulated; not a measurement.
{"formula": "Al4GeO8", "space_group": "C2/m", "property": "effective masses", "method": {"name": "r²SCAN without spin–orbit coupling or phonons, as the bare bands' conductivity masses, averaged over each edge's carriers at 300 K", "program": "The DFT code and BoltzTraP2 26.3.1"}, "notes": ["A carrier's mass is the harmonic mean over directions.", "The distance to the next band is the least at one k-point, among the states within 0.1 eV of the edge.", "Coordinates of k are in the reciprocal axes of the conventional cell.", "The remaining notes are on the crystal's structure and ground state.", "The gap in r²SCAN is typically 20 to 30% too narrow, by our tests."], "caution": "Some of these results are doubtful; see the notes after them.", "values": {"electron_mass_mₑ": 0.44, "electron_masses_by_direction_mₑ": {"along b": 0.37, "at 16° from the normal to the ab plane": 0.47, "at 16° from a": 0.52}, "electron_density_of_states_mass_mₑ": 0.44, "effective_density_of_conduction_states_at_300_K_per_cm3": 7.2e+18, "conduction_bottom_at": "Γ", "distance_to_the_next_conduction_band_eV": 2.48, "hole_mass_mₑ": 5.3, "hole_masses_by_direction_mₑ": {"at 9° from the normal to the ab plane": 3.4, "along b": 4.7, "at 9° from a": 16}, "hole_density_of_states_mass_mₑ": 6.9, "effective_density_of_valence_states_at_300_K_per_cm3": 4.5e+20, "valence_top_at": "near k = (0.67, 0, −0.33)", "distance_to_the_next_valence_band_eV": 0.34}, "structure": {"cell": {"a": 11.729, "b": 2.911, "c": 9.144, "beta": 124.61}, "sites": [["Al", "4i", 0.2395, 0, 0.6357], ["Al", "4i", 0.4622, 0, 0.2855], ["Ge", "2a", 0, 0, 0], ["O", "4i", 0.1073, 0, 0.6901], ["O", "4i", 0.165, 0, 0.2206], ["O", "4i", 0.3558, 0, 0.5402], ["O", "4i", 0.4385, 0, 0.0771]], "relaxed_in": "r²SCAN", "starting_structure": "a calculated one, made by putting other elements into a structure from the Materials Project or the Crystallography Open Database and relaxing it with the learned potential PET-OMat"}, "ground_state": {"method": "r²SCAN", "program": "dft", "energy_above_hull_meV_per_atom": 15, "magnetic_order": "none"}, "notes_on_the_results": {"on_the_method": {"known_error": "We have no test on bands as narrow as its holes', whose masses depend strongly on the functional, and whose real carriers often hop as small polarons, while in our tests the electrons' masses of 12 semiconductors were 8% off HSE06's."}}, "run_times": {"this_property": ["r²SCAN single point with band energies, 5 runs (13 atoms, 80 k-points): from 4 s (bands at 320 k-points) to 7 s (bands at 148 k-points) on 16 vCPUs, summing to 25 s.", "r²SCAN single point with band energies (13 atoms, 80 k-points, bands at 1 k-point): 12 s on 4 vCPUs (Intel Xeon).", "BoltzTraP2, band interpolation and Boltzmann transport (13 atoms, 3 bands, 529 irreducible k-points): 12 s on 4 vCPUs (AMD EPYC).", "Together these used 8.3 vCPU-minutes."]}}